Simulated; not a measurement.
{"formula": "Sr2AuZn4Ga3", "space_group": "P-4m2", "property": "electric field gradients and quadrupole couplings", "method": {"name": "r²SCAN", "program": "dft", "known_error": "These runs use's own PAW data, which differ from the ground state's."}, "notes": ["The gradients are for atoms at rest. Vzz is the tensor's principal value of largest size. A coupling is the size of eQVzz/h, for the isotope's tabulated quadrupole moment Q (Stone, IAEA, INDC(NDS)-0833, 2021). A site's number counts its element's sites in the structure's order.", "Spin–orbit coupling is left out, which can move the gradients at and beside Au. In our tests it moved some heavy elements' by next to nothing, and Bi's in Bi₂Se₃ by over half."], "caution": "Some of these results are doubtful; see the notes after them.", "values": {"sites": {"Sr": {"Vzz_1e21_V_per_m2": 1.34, "asymmetry": 0.07, "isotope": "87Sr", "quadrupole_coupling_size_MHz": 9.92, "highest_NQR_line_MHz": 1.65}, "Au": {"Vzz_1e21_V_per_m2": 12.3, "asymmetry": 0.0, "Vzz_axis": "along c", "isotope": "197Au", "quadrupole_coupling_size_MHz": 163, "highest_NQR_line_MHz": 81.5}, "Zn1": {"Vzz_1e21_V_per_m2": -1.94, "asymmetry": 0.0, "isotope": "67Zn", "quadrupole_coupling_size_MHz": 5.72, "highest_NQR_line_MHz": 1.72}, "Zn2": {"Vzz_1e21_V_per_m2": -1.42, "asymmetry": 0.0, "isotope": "67Zn", "quadrupole_coupling_size_MHz": 4.19, "highest_NQR_line_MHz": 1.26}, "Zn3": {"Vzz_1e21_V_per_m2": -1.17, "asymmetry": 0.89, "isotope": "67Zn", "quadrupole_coupling_size_MHz": 3.44, "highest_NQR_line_MHz": 0.926}, "Ga1": {"Vzz_1e21_V_per_m2": -4.28, "asymmetry": 0.0, "isotope": "69Ga", "quadrupole_coupling_size_MHz": 17.7, "highest_NQR_line_MHz": 8.84}, "Ga2": {"Vzz_1e21_V_per_m2": 1.19, "asymmetry": 0.43, "isotope": "69Ga", "quadrupole_coupling_size_MHz": 4.92, "highest_NQR_line_MHz": 2.53}}}, "structure": {"cell": {"a": 4.4, "c": 10.558}, "sites": [["Sr", "2g", 0, 0.5, 0.2504], ["Au", "1a", 0, 0, 0], ["Zn", "1c", 0.5, 0.5, 0.5], ["Zn", "1d", 0, 0, 0.5], ["Zn", "2g", 0, 0.5, 0.869], ["Ga", "1b", 0.5, 0.5, 0], ["Ga", "2g", 0, 0.5, 0.6292]], "relaxed_in": "r²SCAN", "starting_structure": "a calculated one from the Alexandria database"}, "ground_state": {"method": "r²SCAN", "program": "dft", "energy_above_hull_meV_per_atom": 39, "magnetic_order": "none"}, "notes_on_the_results": {"notes": ["By Löwdin's projections in the DFT code, Au's d orbitals hold 9.70 electrons, and dxy + dx²−y² − (dxz + dyz)/2 − dz² is −0.01, with z along the axis of Vzz. These counts move charge from anions to cations, so they compare only between sites with like neighbours, and to about 0.03 electron. A positive imbalance makes Vzz more positive, but uneven p orbitals, which aren't counted, often outweigh it.", "The gradient at Au is less sure than the known error says. Those of linear gold(I) were 11 to 38% too small, and those of square-planar gold(III) up to 1.9 mm/s off, most of all where the measured one is near zero.", "At Sr, Zn1, Zn2, Zn3, Ga1 and Ga2, a coarser mesh of k-points may change the gradient by up to a quarter, or by 0.04 × 10²¹ V/m² where it is small.", "Where the asymmetry is near 1, Vzz's sign and axis say little."]}, "run_times": {"this_property": ["r²SCAN single point with electric field gradients (10 atoms, 1,960 k-points): 64 s on 4 vCPUs (Intel Xeon).", "r²SCAN single point with electric field gradients on a coarser k-mesh as a check (10 atoms, 968 k-points): 37 s on 4 vCPUs (Intel Xeon).", "r²SCAN single point (10 atoms, 432 k-points): 41 s on 4 vCPUs (AMD EPYC).", "Together these used 9.5 vCPU-minutes."]}}